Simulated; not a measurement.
{"formula": "Ag5(BF4)2F4", "space_group": "P-1", "property": "relaxed structure and formation energy", "method": {"name": "r²SCAN", "program": "dft", "known_error": "On oxides and halides in our tests, it missed measured formation enthalpies by 0.07 eV per atom and volumes by 1% on average. Its competing phases and elements may have used any of our builds. Put on one zero, their energies agreed within 0.13 meV per atom in nine of ten, but about one magnetic run in fifty ended in another state."}, "notes": ["The hull is built from a list of measured and predicted phases of these elements, in the same method. Most of those were relaxed by a learned potential and then loosely by DFT, which in a few left the potential's cell as it was.", "In our tests the cohesive energies of 22 transition metals missed by 0.4 eV per atom on average, and a compound carries its elements' errors in proportion.", "A label such as Ag1 counts that element's sites, in the structure's order.", "The formation energy is relative to fcc Ag, α-rhombohedral B and F₂ molecules.", "Its gap is called direct or indirect in the zone of the magnetic cell, which is twice as large as the crystal's primitive cell and folds its bands.", "r²SCAN can choose the wrong magnetic order, or give one to a crystal that really has none."], "caution": "Some of these results are doubtful; see the notes after them.", "values": {"formation_energy_eV_per_atom": -2.034, "energy_above_hull_meV_per_atom": 14, "cohesive_energy_eV_per_atom": 4.0, "band_gap_eV": 0.79, "gap_is_direct": false, "least_direct_gap_eV": 0.82, "density_g_per_cm3": 5.26, "volume_Å3_per_atom": 13.11, "magnetic_order": "antiferromagnetic", "kind_of_order_is_decided_in_this_method": true, "net_moment_μB_per_formula_unit": 0.0, "dimensions_of_bonding": 3, "is_polar": false, "nearest_neighbours_Å": {"B–F": 1.4, "Ag–F": 2.11}, "neighbours": {"Ag1": "6 F (2 at 2.11, 2 at 2.13 and 2 at 2.82 Å) [4 more F at 3.13 to 3.22 Å]", "Ag2": "6 F at 2.34 to 2.76 Å [2 more F at 2.92 to 2.98 Å]", "Ag3": "9 F at 2.43 to 2.82 Å and 1 Ag at 3.00 Å", "B": "4 F at 1.40 Å", "F1 and F3": "4 Ag at 2.11 to 2.49 Å", "F2 and F4": "1 B at 1.40 Å and 2 Ag at 2.54 to 2.76 Å", "F5 and F6": "1 B at 1.40 Å and 3 Ag at 2.60 to 2.82 Å"}, "shortest_distances_of_other_pairs_Å": {"Ag–B": 3.14}, "lowest_mixture_of_other_formulas": [{"formula": "AgBF4", "space_group": "Pnma", "share_of_atoms": 0.632, "formation_energy_eV_per_atom": -2.519, "structure_is_from": "the Materials Project"}, {"formula": "Ag3F4", "space_group": "I-42d", "share_of_atoms": 0.368, "formation_energy_eV_per_atom": -1.241, "structure_is_by_analogy": true}], "energy_above_that_mixture_meV_per_atom": 14}, "structure": {"cell": {"a": 6.664, "b": 6.765, "c": 6.704, "alpha": 64.77, "beta": 68.29, "gamma": 71.3}, "sites": [["Ag", "1a", 0, 0, 0], ["Ag", "2i", 0.0849, 0.3416, 0.3177], ["Ag", "2i", 0.4454, 0.7853, 0.1844], ["B", "2i", 0.388, 0.7419, 0.6865], ["F", "2i", 0.0716, 0.7107, 0.2816], ["F", "2i", 0.2335, 0.8698, 0.5604], ["F", "2i", 0.193, 0.148, 0.0657], ["F", "2i", 0.2972, 0.5678, 0.8736], ["F", "2i", 0.4407, 0.8747, 0.765], ["F", "2i", 0.4206, 0.3482, 0.4526]], "relaxed_in": "r²SCAN", "before_relaxation": {"source": "a calculated one from the Alexandria database", "space_group": "P-1", "cell": {"a": 6.535, "b": 6.931, "c": 7.712, "alpha": 67.21, "beta": 73.77, "gamma": 73.5}, "sites": [["Ag", "1a", 0, 0, 0], ["Ag", "2i", 0.1719, 0.3717, 0.1996], ["Ag", "2i", 0.4653, 0.7786, 0.2192], ["B", "2i", 0.3582, 0.7565, 0.6563], ["F", "2i", 0.1386, 0.7035, 0.1932], ["F", "2i", 0.2351, 0.892, 0.5164], ["F", "2i", 0.2383, 0.1301, 0.0492], ["F", "2i", 0.2493, 0.5852, 0.7832], ["F", "2i", 0.3885, 0.8666, 0.765], ["F", "2i", 0.4344, 0.3356, 0.4327]]}}, "notes_on_the_results": {"notes": ["DFT reaches this structure both by itself and after a learned potential has taken the relaxation's first steps. No distortion of lower symmetry was looked for, except any that an order of spins or orbitals brings, so the crystal may be unstable against one.", "The crystal's relaxation moved far from the starting structure.", "Through its 6 F, Ag1 shares faces with 2 Ag, edges with 2 Ag, and corners with 6 Ag (Ag–F–Ag 124 to 129°) and 2 B. Through its 6 F, Ag2 shares edges with 4 Ag, and corners with 5 Ag (Ag–F–Ag 113 to 141°) and 3 B. Through its 9 F, Ag3 shares faces with 2 Ag, edges with 5 Ag and 2 B, and corners with 2 Ag and 2 B. Through its 4 F, B shares edges with 2 Ag, and corners with 6 Ag.", "Without a U, the gap in r²SCAN of a compound with moments on an open d shell can be several times too narrow."]}, "run_times": {"relaxation_and_ground_state": ["The learned potential PET-MAD, first guess at the structure, which DFT may not use (19 atoms): 13 s on 4 vCPUs (Intel Xeon).", "r²SCAN single point, 22 runs: from 6 s (19 atoms, 80 k-points, light settings) to 31 s (38 atoms, 48 k-points, spin-polarised, light settings) on 16 vCPUs (AMD EPYC), summing to 6.2 min.", "r²SCAN relaxation, 6 runs (spin-polarised): from 14 s (19 atoms, 48 k-points, 2 steps) to 53 s (38 atoms, 90 k-points, 2 steps) on 16 vCPUs (AMD EPYC), summing to 3.1 min.", "r²SCAN single point with band energies, 2 runs (38 atoms, 90 k-points, spin-polarised): 47 s (bands at 38 k-points) and 1.9 min (bands at 154 k-points) on 16 vCPUs (AMD EPYC).", "Together these used 3.2 vCPU-hours."]}}